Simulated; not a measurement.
{"formula": "CePa8", "space_group": "I4/mmm", "property": "electric field gradients and quadrupole couplings", "method": {"name": "r²SCAN", "program": "dft", "known_error": "In our tests on 74 crystals, 83 quadrupole couplings of various elements lay typically 10% from the measured ones, and within 25% four times in five, though small ones can be far off."}, "notes": ["Nothing at Pa counts as a value, since the f shell may be partly filled, and this calculation can't be relied on for which of its orbitals are filled.", "Spin–orbit coupling is left out, which can move the gradients at and beside Ce and Pa. In our tests it moved some heavy elements' by next to nothing, and Bi's in Bi₂Se₃ by over half.", "The remaining notes are on the crystal's structure and ground state.", "Few compounds of Pa have been made, so a missing competing phase is likelier than usual.", "r²SCAN leaves the 4f electron of trivalent Ce at the Fermi level, which can make an insulator a metal. A partly filled 4f shell has several states in r²SCAN, and a calculation can end in one that is up to 0.1 eV per atom above the lowest.", "DFT can miss strong correlation in the 5f bands of protactinium, so the real states at the Fermi level may be quite different."], "caution": "Some of these results are doubtful; see the notes after them.", "values": {"sites": null}, "structure": {"cell": {"a": 9.892, "c": 4.644}, "sites": [["Ce", "2a", 0, 0, 0], ["Pa", "8h", 0.3325, 0.3325, 0], ["Pa", "8i", 0.3338, 0, 0]], "relaxed_in": "r²SCAN", "starting_structure": "a calculated one from the Alexandria database"}, "ground_state": {"method": "r²SCAN", "program": "dft", "energy_above_hull_meV_per_atom": 43, "magnetic_order": "none"}, "notes_on_the_results": {"notes": ["The gradients are for atoms at rest. Vzz is the tensor's principal value of largest size, in 10²¹ V/m², and η its asymmetry. A site's number counts its element's sites in the structure's order. None is given as a value, since a gradient at Pa didn't settle.", "The gradient at Pa1 didn't settle, since its Vzz of about +1.43 changes by 0.43 on a coarser mesh of k-points.", "The gradient at Pa2 didn't settle, since its Vzz of about +0.64 changes by 0.16 on a coarser mesh of k-points.", "Vzz at other sites: Ce −0.56. Vzz at Ce is unsure, since the f shell may be partly filled, and this calculation can't be relied on for which of its orbitals are filled.", "At another element's site that isn't called unsure, a coarser mesh of k-points may change the gradient by up to a quarter, or by 0.04 × 10²¹ V/m² where it is small."]}, "run_times": {"this_property": ["r²SCAN single point with electric field gradients, 2 runs (9 atoms, 800 eV cutoff): 92 s (1,029 k-points) and 2.6 min (2,187 k-points) on 16 vCPUs (AMD EPYC)."]}}